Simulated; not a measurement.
{"formula": "Ba4Sr3Ca2", "space_group": "C2/m", "property": "plasma frequency and Fermi velocity", "method": {"name": "r²SCAN", "program": "The DFT code and BoltzTraP2 26.3.1", "known_error": "In our tests on 28 metals, its plasma frequencies missed the measured ones by 13% in the median and were mostly too high, most of all in the magnets Fe and FeSn, at 1.7 and 2.6 times the measured."}, "notes": ["BoltzTraP2 interpolated the bands from 2342 irreducible k-points. The sums over the Fermi surface are at 300 K, without spin–orbit coupling. The plasma frequency is Drude's, unscreened. All electrons are taken to have one mean free path λ, which isn't calculated. Correlations that make electrons heavier are left out.", "These are the figures of the magnetic order that is given, and can change much with that order."], "caution": "The crystal's structure or ground state is in some doubt; see the notes after the results.", "structure": {"cell": {"a": 19.986, "b": 6.874, "c": 7.958, "beta": 110.36}, "sites": [["Ba", "4i", 0.218, 0, 0.0943], ["Ba", "4i", 0.3328, 0, 0.6571], ["Sr", "2a", 0, 0, 0], ["Sr", "4i", 0.4439, 0, 0.2272], ["Ca", "4i", 0.1037, 0, 0.5476]], "relaxed_in": "r²SCAN", "starting_structure": "a calculated one from the Alexandria database"}, "values": {"plasma_frequency_eV": 1.39, "rms_fermi_velocity_1e5_m_per_s": 2.47, "resistivity_times_mean_free_path_1e-16_ohm_m2": 68.4, "lowest_plasma_frequency_eV": 1.26, "highest_plasma_frequency_eV": 1.56, "resistivity_times_mean_free_path_along_best_axis_1e-16_ohm_m2": 55.2, "resistivity_times_mean_free_path_along_worst_axis_1e-16_ohm_m2": 84.9}, "ground_state": {"method": "r²SCAN", "program": "dft", "energy_above_hull_meV_per_atom": 27, "magnetic_order": "ferrimagnetic"}, "notes_on_the_results": {"notes": ["The plasma frequency is 1.56 eV at 7° from [10−1], 1.34 along b and 1.26 at 25° from the normal to the ab plane, with a root mean square of 1.39.", "The resistivity times λ is 55.2 × 10⁻¹⁶ Ω m² at 8° from [10−1], 71.7 along b and 84.9 at 26° from the normal to the ab plane, with a harmonic mean of 68.4.", "The mean plasma frequency is 1.17 eV for the majority spin and 0.75 eV for the minority spin, which add in squares. In these sums the two spins have 0.43 and 0.26 states per eV and atom, with root-mean-square velocities of 2.62 and 2.19 × 10⁵ m/s. With one relaxation time, the current's spin polarisation is 41%, in favour of the majority spin.", "The remaining notes are on the crystal's structure and ground state.", "DFT often gives a metal weak moments that the real one lacks, so this one's may not be real."]}, "run_times": {"this_property": ["r²SCAN single point with band energies, 10 runs (9 atoms, 200 k-points, spin-polarised): from 60 s (bands at 44 k-points) to 2.6 min (bands at 1,171 k-points) on 16 vCPUs (AMD EPYC), summing to 17 min.", "BoltzTraP2, band interpolation and Boltzmann transport, 5 runs (9 atoms): from 3 s (17 bands, 44 irreducible k-points) to 33 s (18 bands, 2,342 irreducible k-points) on 4 vCPUs (AMD EPYC), summing to 49 s.", "Together these used 4.7 vCPU-hours."]}}